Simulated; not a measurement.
{"subject": "A step of wet etching: the Si–C bond of Si(OH)F₂–CH₂SiH₃, attacked in water by HF₂⁻, with 3 further water molecules", "context": "The cluster is a free molecule that stands for one site of SiC or SiCO, with no lattice to hold it. The etchant is met in buffered and dilute HF. Clusters and etchants are crossed systematically, so this needn't be a workable etch, and one step's rate isn't a film's etch rate.", "cluster_smiles": "O[Si:1](F)(F)[CH2:2][SiH3]", "etchant_smiles": "[F-:3].F", "numbered_atoms": "1 is the centre, 2 leaves it, and 3 or an atom like it attacks. Protons on N, O, S and halogens are free to move, so the names are of the starting forms.", "total_charge": -1, "method": {"search": "A learned potential (OrbMol-v2), with a correction for the solvent that we fitted to DFT, searched at random for the complexes, intermediates and saddles, with protons passing directly or by way of the other molecules. It kept only paths on which the named etchant breaks the named bond, though a water may bind the centre too, and which leave the cluster's other bonds whole. So an attack by another of the molecules, on another bond or on a capping group may be faster. Most of that search ran on a quicker network that we taught to copy the potential, which then refined the lowest. All structures are closed shells, so no path by way of radicals, or of the solid's own electrons and holes, was searched.", "structures_and_vibrations": "B3LYP-D4 in PySCF, in a C-PCM continuum of water with SMD's radii (but at least 2 Å for metals), then converged the lowest candidates, followed each saddle downhill to both its ends by relaxations in short steps, and gave the vibrations, by differences of its forces. Its basis is def2-SVP on H to F, and def2-TZVP on heavier atoms without the main groups' f functions, with diffuse functions on N, chalcogens and halogens. Every structure, vibration and energy here is from DFT or beyond. ", "energies": "Final energies are single points by PySCF, in the def2-TZVPD basis with density fitting, in SMD's continuum of water at 25 °C, with SMD18's radii for Br and I and at least 2 Å for each metal. Elements past Kr have def2's scalar-relativistic core potentials, and there is no other relativity, no spin–orbit coupling and no counterpoise correction. The second continuum is C-PCM, with 1.2 times the van der Waals radii (1.32 Å for H, and at least 2.4 Å for metals) and no surface tensions. The values in a vacuum are on the same structures. There most ions with two or more negative charges don't bind their last electrons, which only the basis holds in. CCSD(T) is a composite estimate of its basis limit in a vacuum, with ωB97M-V's solvation energy added: Hartree–Fock in quadruple zeta, MP2's correlation extrapolated from triple and quadruple zeta (both by PySCF), and Psi4's DLPNO-CCSD(T) less its local MP2 in triple zeta, with its normal cut-offs, but for a tight one on pairs and looser ones on triples. The bases are jun-cc-pV(n+d)Z for H, B to F and Al to Cl, cc-pwCVnZ for the d block, and aug-cc-pwCVnZ less its highest diffuse shell for the heavier p block, with core potentials from Cu on. The d block's outer cores and the heavier p block's d shells are correlated, and other cores are frozen. On 14 small reactions of ours, the local approximation was 0.014 eV (0.6% of their mean size) from canonical CCSD(T) on average, and at most 0.04 eV (3%), and bound every complex a little too weakly.", "charges_and_bond_orders": "Charges, Wiberg's bond orders (both in intrinsic atomic orbitals) and frontier levels are ωB97M-V's in SMD. Atoms are numbered by their lines in that point's own structure, and angles are in degrees.", "free_energies": "A free energy adds to each method's energy the zero-point and thermal terms of a rigid rotor and harmonic oscillator, with Grimme's free-rotor entropy for soft modes, at 1 mol/L. Each state is the lowest arrangement that was found for it, with no symmetry number or entropy of conformers, so values are for one bond. Changes of conformer and of hydrogen bonds, the moves of protons away from an intermediate's centre or within the reactants' and products' complexes, and a metal's uptake of water are all taken to be fast.", "barriers_and_rates": "The barrier is the largest rise in free energy along the path, from the separate reactants, their complex, or any intermediate that is reached before that rise's top. B3LYP-D4, with estimated thermal terms, judges which minima off the path are so reached. But where such a minimum seemed deep enough to raise the barrier, and its way in lay within about 30 kJ/mol of that top, ωB97M-V at 25 °C settles it for all methods. Every method's barrier is along the path that is lowest by ωB97M-V, which needn't be its own lowest. Rates are Eyring's, with no tunnelling or recrossing. The continuum is that of pure water at 25 °C at every temperature, which is a rough stand-in for a hot or concentrated bath, and its own entropy is counted in the energy. Bringing molecules together costs a gas's entropy here, so a barrier from the separate reactants probably grows too fast with temperature, by roughly 15 kJ/mol in 100 K, and these rates give no reliable activation energy."}, "known_errors": "These calculations missed their check against measurements, in every method. On 31 measured rates of molecules in water, ωB97M-V's barriers are 13 kJ/mol (17%) off on average, which is over a hundredfold in rate. It orders 49 of 53 clearly different pairs of molecules' rates rightly, but its differences are about as far off as the measured ones are large. Against 19 etch rates of Si, Ge and their compounds, each taken as one site's barrier, it's 27 kJ/mol (30%) off, and orders only 16 of 21 clear pairs rightly, so it doesn't predict selectivities. Its 22 activation energies are 30 kJ/mol (51%) too low on average. No molecule tested an oxidation, fluoride's attack on Si, or any bond of Si or Ge but Si–O, and nothing tested HfO₂, ZrO₂, a low-k film or any III–V compound but AlN. In our own tests, three new searches in place of the one, with an earlier and less thorough way of following them up, moved 102 barriers by 4 kJ/mol (6%) on average, 13 of them by over 10, and by at most 26. Converging and vibrating the structures again in a triple-zeta basis on every atom moved 21 smaller cases' barriers by 1.2 kJ/mol (1.4%) on average, and by at most 4. The forces leave out the grid's response. Adding it, on a finer grid, moved 34 structures' free energies by 0.3 kJ/mol on average (0.4% of a typical barrier), and by at most 3.", "separate_reactants": {"about": "The zero of every level is the cluster alone at 1 mol/L, and the etchant together with its waters at 1 mol/L, each in the continuum. The etchant's waters are arranged as in a further search, for forms with fewer hydrogen bonds, whose softer vibrations lower the free energy. ", "cluster": {"centre": "Si2", "centre's_charge": 1.97, "centre's_neighbours": [{"atoms": "Si2–C5", "group": "CH₂(Si), which leaves", "length_ang": 1.821, "bond_order": 0.82, "charge": -1.16}, {"atoms": "Si2–O1", "group": "OH", "length_ang": 1.62, "bond_order": 0.81, "charge": -0.9, "hydrogen_bonds_accepted": 0, "angle_from_the_leaving_atom": 112}, {"atoms": "Si2–F3", "group": "F", "length_ang": 1.612, "bond_order": 0.63, "charge": -0.58, "hydrogen_bonds_accepted": 0, "angle_from_the_leaving_atom": 111}, {"atoms": "Si2–F4", "group": "F", "length_ang": 1.612, "bond_order": 0.63, "charge": -0.58, "hydrogen_bonds_accepted": 0, "angle_from_the_leaving_atom": 111}], "highest_filled_eV": -11.476, "lowest_empty_eV": 0.779}, "etchant_with_its_waters": {"molecules": "HF₂⁻ + 3 H₂O", "highest_filled_eV": -11.33, "imaginary_modes_counted_as_real_per_cm": ["52i"]}}, "mechanism": "associative: the centre takes a new group, and the bond breaks afterwards", "lowest_path_found": [{"point": "the reactants' complex", "molecules": "Si₂CH₆OF₂ + HF₂⁻ + 3 H₂O", "free_energy_at_25_C_kJ_per_mol": {"ωB97M-V": 25.1, "PBE0-D3(BJ)": 17.0, "r²SCAN-D4": 14.1, "LC-ωPBE-D3(BJ)": 26.2, "CCSD(T)": 31.3, "ωB97M-V in C-PCM": 18.5}, "energy_without_thermal_terms_by_ωB97M-V_kJ_per_mol": -42.4, "centre": "Si2", "centre's_charge": 1.96, "centre's_neighbours": [{"atoms": "Si2–C5", "group": "CH₂(Si), which leaves", "length_ang": 1.829, "bond_order": 0.79, "charge": -1.16}, {"atoms": "Si2–O1", "group": "OH", "length_ang": 1.607, "bond_order": 0.84, "charge": -0.95, "hydrogen_bonds_accepted": 0, "angle_from_the_leaving_atom": 117}, {"atoms": "Si2–F3", "group": "F", "length_ang": 1.614, "bond_order": 0.63, "charge": -0.59, "hydrogen_bonds_accepted": 0, "angle_from_the_leaving_atom": 111}, {"atoms": "Si2–F4", "group": "F", "length_ang": 1.617, "bond_order": 0.62, "charge": -0.59, "hydrogen_bonds_accepted": 0, "angle_from_the_leaving_atom": 110}], "imaginary_modes_counted_as_real_per_cm": ["21i"]}, {"point": "saddle 1", "what": "Between the two ends of its descents, Si2–F8 forms and Si2–O10 forms.", "unstable_mode_per_cm": "110i", "that_mode_mostly_changes": ["Si2–F8"], "free_energy_at_25_C_kJ_per_mol": {"ωB97M-V": 89.3, "PBE0-D3(BJ)": 99.2, "r²SCAN-D4": 84.8, "LC-ωPBE-D3(BJ)": 99.1, "CCSD(T)": 102.7, "ωB97M-V in C-PCM": 85.0}, "energy_without_thermal_terms_by_ωB97M-V_kJ_per_mol": 11.1, "centre": "Si2", "centre's_charge": 1.85, "centre's_neighbours": [{"atoms": "Si2–C5", "group": "CH₂(Si), which leaves", "length_ang": 1.877, "bond_order": 0.73, "charge": -1.12}, {"atoms": "Si2–O1", "group": "OH", "length_ang": 1.697, "bond_order": 0.68, "charge": -0.94, "hydrogen_bonds_accepted": 0, "angle_from_the_leaving_atom": 101}, {"atoms": "Si2–F3", "group": "F", "length_ang": 1.674, "bond_order": 0.54, "charge": -0.62, "hydrogen_bonds_accepted": 0, "angle_from_the_leaving_atom": 102}, {"atoms": "Si2–F4", "group": "F", "length_ang": 1.683, "bond_order": 0.54, "charge": -0.63, "hydrogen_bonds_accepted": 0, "angle_from_the_leaving_atom": 101}, {"atoms": "Si2–F8", "group": "F", "length_ang": 2.351, "bond_order": 0.17, "charge": -0.6, "hydrogen_bonds_accepted": 2, "angle_from_the_leaving_atom": 176}, {"atoms": "Si2–O10", "group": "OH₂", "length_ang": 1.95, "bond_order": 0.37, "charge": -0.7, "hydrogen_bonds_accepted": 0, "angle_from_the_leaving_atom": 94}], "other_imaginary_modes_counted_as_real_per_cm": ["13i"]}, {"point": "intermediate 1", "what": "an adduct", "molecules": "Si₂CH₈O₂F₃⁻ + HF + 2 H₂O", "free_energy_at_25_C_kJ_per_mol": {"ωB97M-V": 48.2, "PBE0-D3(BJ)": 58.3, "r²SCAN-D4": 41.3, "LC-ωPBE-D3(BJ)": 58.9, "CCSD(T)": 59.6, "ωB97M-V in C-PCM": 41.8}, "energy_without_thermal_terms_by_ωB97M-V_kJ_per_mol": -34.5, "centre": "Si2", "centre's_charge": 1.86, "centre's_neighbours": [{"atoms": "Si2–C5", "group": "CH₂(Si), which leaves", "length_ang": 1.905, "bond_order": 0.7, "charge": -1.11}, {"atoms": "Si2–O1", "group": "OH", "length_ang": 1.792, "bond_order": 0.51, "charge": -0.81, "hydrogen_bonds_accepted": 1, "angle_from_the_leaving_atom": 98}, {"atoms": "Si2–F3", "group": "F", "length_ang": 1.707, "bond_order": 0.51, "charge": -0.64, "hydrogen_bonds_accepted": 0, "angle_from_the_leaving_atom": 98}, {"atoms": "Si2–F4", "group": "F", "length_ang": 1.703, "bond_order": 0.5, "charge": -0.65, "hydrogen_bonds_accepted": 0, "angle_from_the_leaving_atom": 96}, {"atoms": "Si2–F7", "group": "F", "length_ang": 1.72, "bond_order": 0.48, "charge": -0.62, "hydrogen_bonds_accepted": 1, "angle_from_the_leaving_atom": 95}, {"atoms": "Si2–O10", "group": "OH₂", "length_ang": 2.059, "bond_order": 0.32, "charge": -0.7, "hydrogen_bonds_accepted": 0, "angle_from_the_leaving_atom": 180}]}, {"point": "saddle 2", "what": "Between the two ends of its descents, Si2–O10 breaks and H21 moves from F7 to O10.", "unstable_mode_per_cm": "94i", "that_mode_mostly_changes": ["Si2–O10"], "free_energy_at_25_C_kJ_per_mol": {"ωB97M-V": 87.9, "PBE0-D3(BJ)": 96.5, "r²SCAN-D4": 82.3, "LC-ωPBE-D3(BJ)": 98.4, "CCSD(T)": 100.2, "ωB97M-V in C-PCM": 86.9}, "energy_without_thermal_terms_by_ωB97M-V_kJ_per_mol": 0.1, "centre": "Si2", "centre's_charge": 1.89, "centre's_neighbours": [{"atoms": "Si2–C5", "group": "CH₂(Si), which leaves", "length_ang": 1.87, "bond_order": 0.78, "charge": -1.1}, {"atoms": "Si2–O1", "group": "OH₂", "length_ang": 1.988, "bond_order": 0.35, "charge": -0.7, "hydrogen_bonds_accepted": 0, "angle_from_the_leaving_atom": 87}, {"atoms": "Si2–F3", "group": "F", "length_ang": 1.647, "bond_order": 0.59, "charge": -0.6, "hydrogen_bonds_accepted": 0, "angle_from_the_leaving_atom": 152}, {"atoms": "Si2–F4", "group": "F", "length_ang": 1.645, "bond_order": 0.57, "charge": -0.61, "hydrogen_bonds_accepted": 0, "angle_from_the_leaving_atom": 107}, {"atoms": "Si2–F8", "group": "F", "length_ang": 1.682, "bond_order": 0.53, "charge": -0.61, "hydrogen_bonds_accepted": 1, "angle_from_the_leaving_atom": 96}, {"atoms": "Si2–O10", "group": "OH₂", "length_ang": 2.547, "bond_order": 0.14, "charge": -0.76, "hydrogen_bonds_accepted": 1, "angle_from_the_leaving_atom": 79}], "other_changing_bonds": [{"atoms": "F7–H21", "length_ang": 1.456, "bond_order": 0.19}, {"atoms": "O10–H21", "length_ang": 1.028, "bond_order": 0.66}]}, {"point": "intermediate 2", "what": "an adduct", "molecules": "Si₂CH₇OF₃ + F⁻ + 3 H₂O", "free_energy_at_25_C_kJ_per_mol": {"ωB97M-V": 30.7, "PBE0-D3(BJ)": 32.0, "r²SCAN-D4": 22.5, "LC-ωPBE-D3(BJ)": 35.2, "CCSD(T)": 36.1, "ωB97M-V in C-PCM": 30.6}, "energy_without_thermal_terms_by_ωB97M-V_kJ_per_mol": -48.2, "centre": "Si2", "centre's_charge": 1.94, "centre's_neighbours": [{"atoms": "Si2–C5", "group": "CH₂(Si), which leaves", "length_ang": 1.857, "bond_order": 0.76, "charge": -1.14}, {"atoms": "Si2–O1", "group": "OH₂", "length_ang": 1.877, "bond_order": 0.42, "charge": -0.75, "hydrogen_bonds_accepted": 0, "angle_from_the_leaving_atom": 95}, {"atoms": "Si2–F3", "group": "F", "length_ang": 1.638, "bond_order": 0.6, "charge": -0.6, "hydrogen_bonds_accepted": 0, "angle_from_the_leaving_atom": 121}, {"atoms": "Si2–F4", "group": "F", "length_ang": 1.69, "bond_order": 0.53, "charge": -0.64, "hydrogen_bonds_accepted": 0, "angle_from_the_leaving_atom": 95}, {"atoms": "Si2–F8", "group": "F", "length_ang": 1.642, "bond_order": 0.59, "charge": -0.6, "hydrogen_bonds_accepted": 0, "angle_from_the_leaving_atom": 119}]}, {"point": "saddle 3", "what": "Between the two ends of its descents, Si2–F7 forms.", "unstable_mode_per_cm": "116i", "that_mode_mostly_changes": ["Si2–F7"], "free_energy_at_25_C_kJ_per_mol": {"ωB97M-V": 66.3, "PBE0-D3(BJ)": 78.4, "r²SCAN-D4": 60.7, "LC-ωPBE-D3(BJ)": 79.0, "CCSD(T)": 76.8, "ωB97M-V in C-PCM": 71.1}, "energy_without_thermal_terms_by_ωB97M-V_kJ_per_mol": -14.2, "centre": "Si2", "centre's_charge": 1.9, "centre's_neighbours": [{"atoms": "Si2–C5", "group": "CH₂(Si), which leaves", "length_ang": 1.87, "bond_order": 0.78, "charge": -1.1}, {"atoms": "Si2–O1", "group": "OH₂", "length_ang": 2.004, "bond_order": 0.34, "charge": -0.71, "hydrogen_bonds_accepted": 0, "angle_from_the_leaving_atom": 87}, {"atoms": "Si2–F3", "group": "F", "length_ang": 1.673, "bond_order": 0.55, "charge": -0.62, "hydrogen_bonds_accepted": 0, "angle_from_the_leaving_atom": 96}, {"atoms": "Si2–F4", "group": "F", "length_ang": 1.644, "bond_order": 0.6, "charge": -0.59, "hydrogen_bonds_accepted": 0, "angle_from_the_leaving_atom": 151}, {"atoms": "Si2–F7", "group": "F", "length_ang": 2.538, "bond_order": 0.12, "charge": -0.65, "hydrogen_bonds_accepted": 3, "angle_from_the_leaving_atom": 78}, {"atoms": "Si2–F8", "group": "F", "length_ang": 1.645, "bond_order": 0.57, "charge": -0.61, "hydrogen_bonds_accepted": 0, "angle_from_the_leaving_atom": 107}]}, {"point": "intermediate 3", "what": "an adduct", "molecules": "Si₂CH₇OF₄⁻ + 3 H₂O", "free_energy_at_25_C_kJ_per_mol": {"ωB97M-V": 14.7, "PBE0-D3(BJ)": 29.8, "r²SCAN-D4": 12.0, "LC-ωPBE-D3(BJ)": 30.3, "CCSD(T)": 22.8, "ωB97M-V in C-PCM": 13.0}, "energy_without_thermal_terms_by_ωB97M-V_kJ_per_mol": -72.2, "centre": "Si2", "centre's_charge": 1.89, "centre's_neighbours": [{"atoms": "Si2–C5", "group": "CH₂(Si), which leaves", "length_ang": 1.904, "bond_order": 0.7, "charge": -1.11}, {"atoms": "Si2–O1", "group": "OH₂", "length_ang": 2.016, "bond_order": 0.34, "charge": -0.69, "hydrogen_bonds_accepted": 0, "angle_from_the_leaving_atom": 178}, {"atoms": "Si2–F3", "group": "F", "length_ang": 1.71, "bond_order": 0.5, "charge": -0.64, "hydrogen_bonds_accepted": 0, "angle_from_the_leaving_atom": 99}, {"atoms": "Si2–F4", "group": "F", "length_ang": 1.701, "bond_order": 0.51, "charge": -0.65, "hydrogen_bonds_accepted": 0, "angle_from_the_leaving_atom": 97}, {"atoms": "Si2–F7", "group": "F", "length_ang": 1.723, "bond_order": 0.48, "charge": -0.62, "hydrogen_bonds_accepted": 1, "angle_from_the_leaving_atom": 96}, {"atoms": "Si2–F8", "group": "F", "length_ang": 1.734, "bond_order": 0.47, "charge": -0.62, "hydrogen_bonds_accepted": 1, "angle_from_the_leaving_atom": 95}]}, {"point": "saddle 4", "what": "Between the two ends of its descents, Si2–C5 breaks and H22 moves from O1 to C5.", "unstable_mode_per_cm": "1474i", "that_mode_mostly_changes": ["C5–H22", "O1–H22"], "free_energy_at_25_C_kJ_per_mol": {"ωB97M-V": 116.7, "PBE0-D3(BJ)": 119.7, "r²SCAN-D4": 100.1, "LC-ωPBE-D3(BJ)": 127.7, "CCSD(T)": 125.9, "ωB97M-V in C-PCM": 117.3}, "energy_without_thermal_terms_by_ωB97M-V_kJ_per_mol": 41.7, "centre": "Si2", "centre's_charge": 1.98, "centre's_neighbours": [{"atoms": "Si2–C5", "group": "CH₂(Si), which leaves", "length_ang": 2.181, "bond_order": 0.35, "charge": -1.1}, {"atoms": "Si2–O1", "group": "OH₂", "length_ang": 1.837, "bond_order": 0.44, "charge": -0.82, "hydrogen_bonds_accepted": 0, "angle_from_the_leaving_atom": 79}, {"atoms": "Si2–F3", "group": "F", "length_ang": 1.683, "bond_order": 0.53, "charge": -0.6, "hydrogen_bonds_accepted": 1, "angle_from_the_leaving_atom": 173}, {"atoms": "Si2–F4", "group": "F", "length_ang": 1.71, "bond_order": 0.49, "charge": -0.62, "hydrogen_bonds_accepted": 1, "angle_from_the_leaving_atom": 88}, {"atoms": "Si2–F7", "group": "F", "length_ang": 1.681, "bond_order": 0.52, "charge": -0.64, "hydrogen_bonds_accepted": 0, "angle_from_the_leaving_atom": 89}, {"atoms": "Si2–F8", "group": "F", "length_ang": 1.67, "bond_order": 0.55, "charge": -0.63, "hydrogen_bonds_accepted": 0, "angle_from_the_leaving_atom": 91}], "other_changing_bonds": [{"atoms": "O1–H22", "length_ang": 1.2, "bond_order": 0.41}, {"atoms": "C5–H22", "length_ang": 1.442, "bond_order": 0.35}]}, {"point": "the products' complex", "molecules": "SiHOF₄⁻ + SiCH₆ + 3 H₂O", "free_energy_at_25_C_kJ_per_mol": {"ωB97M-V": -91.0, "PBE0-D3(BJ)": -78.7, "r²SCAN-D4": -96.4, "LC-ωPBE-D3(BJ)": -78.2, "CCSD(T)": -90.9, "ωB97M-V in C-PCM": -96.9}, "energy_without_thermal_terms_by_ωB97M-V_kJ_per_mol": -168.9, "centre": "Si2", "centre's_charge": 2.04, "centre's_neighbours": [{"atoms": "Si2–C5", "group": "CH₃(Si), which leaves", "length_ang": 4.035, "bond_order": 0, "charge": -0.88}, {"atoms": "Si2–O1", "group": "OH", "length_ang": 1.653, "bond_order": 0.71, "charge": -0.9, "hydrogen_bonds_accepted": 1}, {"atoms": "Si2–F3", "group": "F", "length_ang": 1.641, "bond_order": 0.59, "charge": -0.61, "hydrogen_bonds_accepted": 0}, {"atoms": "Si2–F4", "group": "F", "length_ang": 1.701, "bond_order": 0.51, "charge": -0.66, "hydrogen_bonds_accepted": 0}, {"atoms": "Si2–F7", "group": "F", "length_ang": 1.692, "bond_order": 0.52, "charge": -0.65, "hydrogen_bonds_accepted": 0}, {"atoms": "Si2–F8", "group": "F", "length_ang": 1.642, "bond_order": 0.59, "charge": -0.61, "hydrogen_bonds_accepted": 0}]}], "barrier": {"at_25_C_kJ_per_mol": {"ωB97M-V": 116.7, "PBE0-D3(BJ)": 119.7, "r²SCAN-D4": 100.1, "LC-ωPBE-D3(BJ)": 127.7, "CCSD(T)": 125.9, "ωB97M-V in C-PCM": 117.3}, "range_over_the_methods_kJ_per_mol": 27.6, "that_range_as_percent_of_ωB97M-V's_barrier": 24, "by_ωB97M-V_it_runs": "from the separate reactants to saddle 4", "its_parts_by_ωB97M-V_kJ_per_mol": {"energy_in_a_vacuum": 29.0, "the_continuum": 12.7, "zero_point_energy": 8.8, "thermal_enthalpy": -6.6, "minus_T_times_entropy": 72.8}, "the_same_rise_by_the_structures'_B3LYP-D4_kJ_per_mol": 151.3}, "rates": [{"celsius": 25, "barrier_by_ωB97M-V_kJ_per_mol": 116.7, "log10_of_the_rate_per_second_with_1_mol_per_L_of_etchant": {"ωB97M-V": -7.6, "PBE0-D3(BJ)": -8.2, "r²SCAN-D4": -4.7, "LC-ωPBE-D3(BJ)": -9.6, "CCSD(T)": -9.3, "ωB97M-V in C-PCM": -7.8}, "log10_of_the_dilute_rate_constant_from_the_separate_reactants_by_ωB97M-V_L_per_mol_s": -7.6}, {"celsius": 80, "barrier_by_ωB97M-V_kJ_per_mol": 129.1, "log10_of_the_rate_per_second_with_1_mol_per_L_of_etchant": {"ωB97M-V": -6.2, "PBE0-D3(BJ)": -6.7, "r²SCAN-D4": -3.8, "LC-ωPBE-D3(BJ)": -7.9, "CCSD(T)": -7.6, "ωB97M-V in C-PCM": -6.3}}], "other_minima": [{"point": "intermediate 4", "what": "an adduct", "molecules": "Si₂CH₆OF₃⁻ + HF + 3 H₂O", "free_energy_at_25_C_kJ_per_mol": {"ωB97M-V": 17.1, "PBE0-D3(BJ)": 19.6, "r²SCAN-D4": 9.9, "LC-ωPBE-D3(BJ)": 24.0, "CCSD(T)": 21.7, "ωB97M-V in C-PCM": 14.9}, "energy_without_thermal_terms_by_ωB97M-V_kJ_per_mol": -61.5, "centre": "Si2", "centre's_charge": 1.9, "centre's_neighbours": [{"atoms": "Si2–C5", "group": "CH₂(Si), which leaves", "length_ang": 1.866, "bond_order": 0.75, "charge": -1.13}, {"atoms": "Si2–O1", "group": "OH", "length_ang": 1.683, "bond_order": 0.7, "charge": -0.87, "hydrogen_bonds_accepted": 1, "angle_from_the_leaving_atom": 123}, {"atoms": "Si2–F3", "group": "F", "length_ang": 1.651, "bond_order": 0.59, "charge": -0.6, "hydrogen_bonds_accepted": 0, "angle_from_the_leaving_atom": 119}, {"atoms": "Si2–F4", "group": "F", "length_ang": 1.718, "bond_order": 0.5, "charge": -0.66, "hydrogen_bonds_accepted": 0, "angle_from_the_leaving_atom": 94}, {"atoms": "Si2–F8", "group": "F", "length_ang": 1.767, "bond_order": 0.43, "charge": -0.61, "hydrogen_bonds_accepted": 2, "angle_from_the_leaving_atom": 92}]}], "net_reaction": {"about": "That bond's reaction with the neutral reagent, between separate molecules in the continuum with no explicit water, each at 1 mol/L but for water, which is pure. Against eight measured equilibria, ωB97M-V's net reactions are 28 kJ/mol (109%) too favourable for the four in which HF replaces a borate's OH, and 6 (47%) off on average for the rest. Against the NBS tables (Wagman et al., J. Phys. Chem. Ref. Data 11, Suppl. 2, 1982), ωB97M-V in SMD hydrates a lone HF 14 kJ/mol (43%) too weakly, and a water 4 kJ/mol (16%) too strongly, which by itself makes the side with HF too high.", "smiles": "F + O[Si](F)(F)C[SiH3] >> C[SiH3] + O[Si](F)(F)F", "free_energy_at_25_C_kJ_per_mol": {"ωB97M-V": -108.7, "PBE0-D3(BJ)": -102.5, "r²SCAN-D4": -116.5, "LC-ωPBE-D3(BJ)": -100.4, "CCSD(T)": -113.0, "ωB97M-V in C-PCM": -112.9}, "energy_without_thermal_terms_by_ωB97M-V_kJ_per_mol": -102.4}, "other_saddles_or_held_points": {"about": "These are the structures' own B3LYP-D4 energies, with no thermal terms, above the reactants' complex. None is on the paths above.", "list": [{"between": ["the reactants' complex", "intermediate 4"], "is_a_saddle": true, "energy_kJ_per_mol": 16.7, "changing_bonds_ang": ["Si–F 2.24", "F–H 1.04", "F–H 1.29"]}, {"between": ["intermediate 4", "an adduct"], "is_a_saddle": true, "energy_kJ_per_mol": 51.1, "changing_bonds_ang": ["Si–F 2.25", "F–H 1.17", "O–H 1.19"]}, {"between": ["the products' complex", "intermediate 4"], "is_a_saddle": true, "energy_kJ_per_mol": 138.9, "changing_bonds_ang": ["Si–C 2.02", "C–H 1.30", "F–H 1.27"]}, {"between": ["the products' complex", "an adduct"], "is_a_saddle": true, "energy_kJ_per_mol": 155.5, "changing_bonds_ang": ["Si–C 2.23", "C–H 1.43", "O–H 1.02", "O–H 1.24"]}]}, "starts_in_the_search": 7577, "doubts": ["Some of these results are doubtful; see the notes after them."], "series": ["Si–CH₂SiH₃, with OH or F on the centre, in which what changes is the number of F groups on the centre", "Si(OH)F₂–CH₂SiH₃ with each etchant"], "structures_ang": {"the separate cluster": ["O -2.133 -0.373 -1.530", "Si -1.218 0.187 -0.316", "F -1.182 1.797 -0.374", "F -1.950 -0.107 1.090", "C 0.461 -0.518 -0.341", "Si 1.703 0.136 0.915", "H -3.053 -0.086 -1.651", "H 0.880 -0.361 -1.351", "H 0.367 -1.610 -0.201", "H 1.187 -0.039 2.296", "H 1.958 1.580 0.682", "H 2.980 -0.606 0.781"], "the reactants' complex": ["O -1.438 -1.310 1.619", "Si -2.104 0.087 1.184", "F -2.871 0.636 2.493", "F -3.314 -0.178 0.144", "C -0.988 1.368 0.509", "Si 0.391 1.988 1.624", "F 2.371 0.850 -1.515", "F 0.414 0.792 -2.688", "O 2.609 -1.149 0.214", "O 0.198 -2.448 -0.020", "O -0.921 -1.465 -2.313", "H -0.777 -1.775 0.998", "H -1.600 2.236 0.205", "H -0.529 0.964 -0.412", "H 1.212 2.995 0.906", "H 1.271 0.872 2.051", "H -0.177 2.624 2.841", "H 1.395 0.826 -2.099", "H 2.539 -0.380 -0.405", "H 2.628 -0.752 1.098", "H 1.078 -2.001 0.061", "H -0.163 -2.150 -0.893", "H -0.795 -2.006 -3.107", "H -0.431 -0.624 -2.493"], "saddle 1": ["O 2.243 0.619 -0.556", "Si 0.596 0.313 -0.831", "F -1.024 0.270 -0.408", "F 0.326 1.728 -1.703", "C 0.688 -0.957 -2.210", "Si -0.883 -1.880 -2.594", "F 0.748 4.107 0.652", "F 0.529 1.794 0.994", "O -1.228 -1.294 2.299", "O 0.728 -1.007 0.598", "O -1.480 1.371 2.626", "H 2.384 1.337 0.076", "H 1.464 -1.702 -1.963", "H 1.022 -0.454 -3.134", "H -1.390 -2.631 -1.414", "H -1.966 -0.969 -3.054", "H -0.673 -2.879 -3.681", "H 0.651 3.106 0.780", "H -0.941 -1.728 3.117", "H -1.388 -0.343 2.543", "H -0.028 -1.130 1.264", "H 1.566 -0.974 1.086", "H -1.227 1.730 3.489", "H -0.716 1.572 2.023"], "intermediate 1": ["O 0.332 -1.282 -0.606", "Si -0.570 0.266 -0.617", "F -1.739 1.483 -0.365", "F -1.411 -0.269 -1.998", "C 0.724 1.307 -1.551", "Si 0.274 3.075 -1.904", "F 0.067 0.579 0.951", "F 2.463 -1.736 0.307", "O 1.257 -1.128 2.712", "O -1.972 -0.850 0.398", "O -0.989 -2.606 2.154", "H 0.201 -1.795 -1.417", "H 1.671 1.309 -0.984", "H 0.946 0.822 -2.518", "H 1.352 3.781 -2.662", "H 0.057 3.870 -0.664", "H -0.955 3.194 -2.737", "H 0.825 -0.390 2.234", "H 1.502 -1.510 -0.123", "H -2.590 -0.275 0.875", "H 1.870 -1.473 2.031", "H -1.614 -1.501 1.070", "H -0.164 -2.157 2.468", "H -1.540 -2.714 2.945"], "saddle 2": ["O 1.365 -1.755 0.383", "Si 0.953 -0.240 -0.836", "F 0.704 -1.426 -1.952", "F 2.576 -0.043 -1.019", "C 0.444 0.728 0.681", "Si 1.825 1.728 1.452", "F -3.151 0.905 -0.336", "F 0.518 0.943 -1.949", "O -0.903 -2.543 1.402", "O -1.494 -0.920 -0.638", "O -1.809 2.611 -1.755", "H 0.552 -2.146 0.848", "H 0.037 0.075 1.467", "H -0.355 1.431 0.403", "H 2.406 2.696 0.485", "H 1.307 2.508 2.609", "H 2.923 0.860 1.954", "H 1.807 -2.502 -0.054", "H -1.334 -2.020 0.674", "H -1.127 -3.470 1.229", "H -2.184 -0.170 -0.507", "H -1.733 -1.363 -1.465", "H -0.971 2.132 -1.877", "H -2.355 1.983 -1.202"], "intermediate 2": ["O 1.346 -0.601 -0.839", "Si 0.028 -1.892 -0.493", "F 1.215 -2.657 0.339", "F -0.970 -3.245 -0.322", "C -1.122 -0.714 0.367", "Si -2.619 -0.189 -0.632", "F 2.276 0.524 1.133", "F -0.055 -2.034 -2.126", "O 1.058 2.724 0.391", "O 1.094 -0.469 3.268", "O 0.631 1.629 -2.073", "H 1.773 -0.165 0.003", "H -0.601 0.199 0.691", "H -1.515 -1.214 1.269", "H -3.460 -1.360 -0.990", "H -3.457 0.755 0.154", "H -2.223 0.493 -1.891", "H 1.529 -0.094 2.459", "H 1.518 1.918 0.752", "H 1.296 1.977 -2.686", "H 1.068 0.172 -1.416", "H 0.201 -0.702 2.977", "H 0.238 2.798 0.901", "H 0.750 2.147 -1.235"], "saddle 3": ["O -1.774 0.799 -0.541", "Si -0.669 -0.851 -0.269", "F 0.247 -2.194 0.124", "F -1.504 -0.955 1.144", "C 0.619 -0.042 -1.355", "Si 0.449 -0.453 -3.174", "F 0.671 0.476 1.429", "F -1.723 -1.631 -1.262", "O -0.448 2.658 0.717", "O 2.728 -1.155 1.514", "O -0.374 -0.048 3.777", "H -1.367 1.611 -0.091", "H 1.617 -0.377 -1.033", "H 0.605 1.054 -1.267", "H -0.834 0.041 -3.737", "H 1.550 0.184 -3.948", "H 0.526 -1.918 -3.416", "H 2.345 -1.918 1.054", "H -0.924 3.051 1.464", "H 0.011 0.142 2.882", "H -2.678 0.724 -0.191", "H 1.988 -0.495 1.497", "H 0.084 1.900 1.102", "H -1.145 -0.600 3.581"], "intermediate 3": ["O -0.445 -0.002 2.314", "Si 0.629 -0.591 0.712", "F 1.884 0.252 1.512", "F 0.975 -1.968 1.649", "C 1.585 -1.136 -0.841", "Si 3.340 -0.544 -0.987", "F -0.876 -1.294 0.253", "F 0.107 0.917 0.034", "O -3.094 0.005 -0.660", "O -2.703 1.267 1.737", "O -1.341 1.633 -2.124", "H 0.081 0.595 2.869", "H 1.044 -0.791 -1.741", "H 1.599 -2.239 -0.895", "H 4.208 -1.050 0.112", "H 3.444 0.941 -0.997", "H 3.977 -1.007 -2.258", "H -3.421 1.050 2.351", "H -2.360 -0.585 -0.387", "H -0.995 1.209 -2.924", "H -1.299 0.487 2.106", "H -2.969 0.867 0.869", "H -2.653 0.612 -1.296", "H -0.718 1.374 -1.409"], "saddle 4": ["O 0.721 1.098 0.128", "Si 1.654 -0.442 0.495", "F 2.820 -0.174 -0.689", "F 0.689 -1.288 -0.635", "C 0.005 -0.597 1.913", "Si -1.621 0.194 2.412", "F 2.524 0.432 1.636", "F 2.300 -1.883 1.039", "O 1.891 0.610 -3.251", "O -0.673 1.216 -2.224", "O -1.895 -1.124 -1.510", "H 2.290 0.316 -2.411", "H -0.292 -1.623 1.646", "H 0.588 -0.623 2.847", "H -1.424 1.595 2.873", "H -2.268 -0.562 3.517", "H -2.569 0.224 1.266", "H -1.235 1.991 -2.376", "H 0.976 0.850 -2.997", "H -1.031 -1.308 -1.085", "H 0.214 1.138 -0.725", "H 0.128 0.493 0.978", "H -1.282 0.451 -2.076", "H -2.510 -0.985 -0.772"], "the products' complex": ["O 1.186 -0.691 0.431", "Si 2.170 -1.269 -0.765", "F 1.843 -1.079 -2.362", "F 1.360 -2.764 -0.801", "C -0.366 1.625 -1.980", "Si -1.694 0.407 -1.486", "F 3.014 0.197 -0.782", "F 3.568 -2.055 -0.415", "O 0.638 1.669 1.593", "O -0.854 -1.999 1.647", "O -1.408 0.381 2.909", "H 0.911 0.854 1.098", "H -0.079 1.480 -3.034", "H -0.730 2.659 -1.860", "H -1.254 -0.999 -1.674", "H -2.915 0.607 -2.315", "H -2.088 0.583 -0.065", "H -1.138 -1.186 2.136", "H 0.307 2.274 0.913", "H -1.194 0.372 3.854", "H 0.531 1.499 -1.357", "H 0.473 -1.283 0.777", "H -1.589 -2.204 1.049", "H -0.693 0.921 2.487"], "intermediate 4": ["O -0.611 1.579 0.726", "Si -1.410 0.189 0.211", "F -2.105 -0.773 1.359", "F -2.890 1.050 0.076", "C -1.424 -0.388 -1.563", "Si -2.200 -2.068 -1.827", "F 2.992 1.708 2.539", "F 0.093 -0.683 0.536", "O 2.380 -0.344 -0.906", "O 2.020 2.038 0.381", "O 1.417 -0.592 2.982", "H -1.169 2.372 0.721", "H -1.980 0.331 -2.187", "H -0.393 -0.445 -1.950", "H -2.163 -2.453 -3.264", "H -1.486 -3.122 -1.060", "H -3.624 -2.076 -1.396", "H 1.535 -0.611 -0.486", "H 2.193 -0.332 -1.858", "H 2.276 1.255 -0.171", "H 1.040 1.923 0.508", "H 2.580 1.867 1.590", "H 0.934 -0.618 2.133", "H 1.993 0.193 2.906"]}, "notes_on_the_results": {"doubts": ["The structures' own method gives a barrier 35 kJ/mol higher, so ωB97M-V's own saddle may lie elsewhere."]}, "run_times": ["search by a learned potential (OrbMol-v2) plus a model of solvation (24 atoms): 1,082 s on 32 vCPUs (AMD EPYC).", "convergence of saddles, with the descents to their ends, by B3LYP-D4 in C-PCM water, in PySCF, 9 runs (24 atoms): 244 to 1,357 s each on 8 vCPUs (AMD EPYC, Intel Xeon).", "relaxation of the lowest candidates by B3LYP-D4 in C-PCM water, in PySCF, 6 runs (24 atoms): 73 to 597 s each on 8 vCPUs (AMD EPYC, Intel Xeon).", "vibrations by B3LYP-D4 in C-PCM water, in PySCF, 10 runs (24 atoms): 538 to 715 s each on 16 vCPUs (AMD EPYC, Intel Xeon).", "search by a learned potential (OrbMol-v2) plus a model of solvation, 2 runs (12 atoms): 79 to 333 s each on 16 vCPUs (AMD EPYC).", "relaxation of the lowest candidates by B3LYP-D4 in C-PCM water, in PySCF, 5 runs (2 to 12 atoms): 12 to 158 s each on 4 vCPUs (AMD EPYC, Intel Xeon).", "vibrations by B3LYP-D4 in C-PCM water, in PySCF, 5 runs (2 to 12 atoms): 7 to 220 s each on 4 vCPUs (AMD EPYC, Intel Xeon).", "search by a learned potential (OrbMol-v2) plus a model of solvation, 3 runs (2 to 8 atoms): 11 to 93 s each on 4 vCPUs (AMD EPYC, Intel Xeon).", "def2-TZVPD single points in PySCF, in four functionals in SMD water, and in ωB97M-V also in C-PCM and a vacuum, 15 runs (2 to 24 atoms): 11 to 950 s each on 4 vCPUs (AMD EPYC, Intel Xeon)."]}